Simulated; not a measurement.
{"formula": "Sr2ScAlSe5", "space_group": "Cmc2_1", "property": "effective masses", "method": {"name": "r²SCAN+rVV10 without spin–orbit coupling or phonons, as the bare bands' conductivity masses, averaged over each edge's carriers at 300 K", "program": "The DFT code and BoltzTraP2 26.3.1", "known_error": "In our tests against HSE06 with spin–orbit coupling, r²SCAN's mean masses were 8% off for the electrons of 12 semiconductors and 13% off for the holes of nine, which were mostly too light."}, "notes": ["A carrier's mass is the harmonic mean over directions.", "The distance to the next band is the least at one k-point, among the states within 0.1 eV of the edge.", "Coordinates of k are in the reciprocal axes of the conventional cell.", "The remaining notes are on the crystal's structure and ground state.", "The gap in r²SCAN+rVV10 is typically 20 to 30% too narrow, by our tests."], "structure": {"cell": {"a": 4.011, "b": 18.036, "c": 12.73}, "sites": [["Sr", "4a", 0, 0.1182, 0], ["Sr", "4a", 0, 0.1286, 0.362], ["Sc", "4a", 0, 0.2091, 0.6562], ["Al", "4a", 0, 0.4389, 0.2502], ["Se", "4a", 0, 0.0487, 0.6433], ["Se", "4a", 0, 0.2924, 0.0167], ["Se", "4a", 0, 0.311, 0.3075], ["Se", "4a", 0, 0.3525, 0.6781], ["Se", "4a", 0, 0.5011, 0.4104]], "relaxed_in": "r²SCAN+rVV10", "starting_structure": "a calculated one from the Alexandria database"}, "values": {"electron_mass_mₑ": 0.63, "electron_masses_by_direction_mₑ": {"along a": 0.33, "along c": 0.72, "along b": 2.6}, "electron_density_of_states_mass_mₑ": 0.78, "effective_density_of_conduction_states_at_300_K_per_cm3": 1.7e+19, "conduction_bottom_at": "zone-boundary point k = (0, 1, 0)", "distance_to_the_next_conduction_band_eV": 0.3, "hole_mass_mₑ": 1.1, "hole_masses_by_direction_mₑ": {"along b": 0.6, "along a": 1.9, "along c": 2.1}, "hole_density_of_states_mass_mₑ": 1.4, "effective_density_of_valence_states_at_300_K_per_cm3": 4.2e+19, "valence_top_at": "Γ", "distance_to_the_next_valence_band_eV": 0.0}, "ground_state": {"method": "r²SCAN+rVV10", "program": "dft", "energy_above_hull_meV_per_atom": 7, "magnetic_order": "none"}, "run_times": {"this_property": ["r²SCAN+rVV10 single point with band energies, 6 runs (18 atoms, 20 k-points): from 15 s (bands at 28 k-points) to 1.9 min (bands at 320 k-points) on 16 vCPUs (AMD EPYC), summing to 5.9 min.", "BoltzTraP2, band interpolation and Boltzmann transport (18 atoms, 8 bands, 378 irreducible k-points): 9 s on 4 vCPUs (Intel Xeon).", "Together these used 96 vCPU-minutes."]}}